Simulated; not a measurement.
{"step": "BO* → B* + O*", "face": "NiSi(111)", "about": "Part of a survey of atoms and small clusters of C, B, Si and P, some with N or O, which a precursor or co-reactant might leave in the thermal atomic layer deposition of NiSi on itself. The slab was cut from the crystal at rev-vdW-DF2's lattice (a = 5.156, b = 3.364, c = 5.600 Å), and is 8.2 Å thick, with its lowest 57% of atoms held and Ni and Si outermost. In rev-vdW-DF2 it had the lowest surface energy, by only 1 to 3%, of 39 endings of 9 low-index faces that aren't polar, each in its smallest cell, at chemical potentials midway between those of the film's equilibria with its two neighbouring solids. In rev-vdW-DF2's tests of this slab with Cl, CO and an adatom, a finer k-mesh than the energies' moved an energy of adsorption by up to 0.01 eV (0.8%), a wider cell (where the site was the same) by 0.009 eV (0.7%), and more held layers by 0.03 eV (2.3%), where the percentages are of those energies' mean size.", "method": "Plane-wave PAW DFT in our DFT code. rev-vdW-DF2 made the structures and vibrations, from starts that learned potentials proposed, and r²SCAN+rVV10, optB88-vdW and RPBE are single points on those structures. optB88-vdW is close kin to rev-vdW-DF2, so their agreement shows little, and RPBE has no dispersion, so it binds large fragments too weakly. A star marks what is adsorbed. Each fragment is alone in its cell on a clean face, where a film that grows is crowded and rough. Energies are electronic, with no zero-point energy unless they say so. The slab is Ni42Si48, with its lowest 51 atoms held, in a cell of 1.16 nm² by 22.5 Å, with a dipole correction. Its k-mesh is 2×2 shifted for structures and 3×3 shifted for energies, which are extrapolated from a Gaussian smearing of 0.2 eV. Each energy had a search for lower electronic states. rev-vdW-DF2's also tested for a magnet, and the other methods have spin only where it found one. Wavenumbers are with the slab held still, so by the reduced mass the stretch of a bond to one of its atoms is too low, by up to about half where that atom is much the lighter. Reactants and products are each at their lowest found, and apart, from runs that aren't among those timed here. Atoms count as bonded within 1.22 times the sum of their covalent radii plus 0.1 Å, and hollows of different stacking aren't told apart.", "search": "The learned potential PET-MAD began 18 scans and 40 guesses with the bonds half made, and refined the lowest, which it also tried at 24 other places. Another learned potential climbed from 32 copies of the lowest tops. DFT tried 1 of the lowest paths, and a lower one may exist. Moves between sites and conformers are taken to be faster than the step. One calculator jumped between all these structures, which is the likely cause of any warning on its trajectory's energy.", "known_errors": ["Against 15 barriers of small molecules on Ru, Rh, Ir and NiAl, derived from measurements (three are those of functionals that match molecular beams, one of them RPBE), the mean absolute error was 0.41 eV (46% of the mean size) in rev-vdW-DF2, 0.50 (55%) in r²SCAN+rVV10, 0.35 (39%) in optB88-vdW and 0.16 (18%) in RPBE. On average rev-vdW-DF2 put the 7 from the gas 0.56 eV (77%) too low, the 5 splittings on the surface 0.29 eV (31%) too low and the 3 recombinations 0.28 eV (22%) too high. In rev-vdW-DF2, 29 differences between them of over 0.2 eV (0.87 on average) were 58% off, and 86% had the right sign. So rev-vdW-DF2 missed our pass mark (0.2 eV and 25%, with differences under 50% off and 85% right in sign). RPBE met it. Trends between faces are barely tested. No measured case had a halogen, a precursor or a large ligand, or was on Mo or a silicide.", "No measured case had B, Si, P, a bare cluster or a C–C scission, and the error in an energy of formation grows with each atom.", "A random 162 steps were searched again on PET-MAD alone, about three times as hard and from another seed. In rev-vdW-DF2 its top was over 0.1 eV lower (about 14% of a typical barrier) in 24, and that much higher in 11. Only 10 of the lower ones were converged saddles that lead to the products, and those were at most 0.5 eV lower.", "As a test of the program alone, VASP made r²SCAN+rVV10 single points on the same structures for 1099 steps of smaller fragments without spin. Its barriers differed from our DFT code's by a mean 0.004 eV (0.6% of their mean size), and by at most 0.03."], "outcome": "The top is a saddle that was converged on DFT's forces, with a negative curvature along its mode. DFT relaxations from its two sides gave the structures before and after it. Those could stop at 0.05 eV/Å, so either may be a shelf and no true minimum.", "top_above_the_reactants_eV": {"rev-vdW-DF2": 1.37, "r²SCAN+rVV10": 1.43, "optB88-vdW": 1.36, "RPBE": 1.27, "range": "0.16 eV, 12% of their mean size (0.07 eV without RPBE)"}, "reaction_energy_eV": {"rev-vdW-DF2": 0.02, "r²SCAN+rVV10": -0.05, "optB88-vdW": 0.0, "RPBE": 0.07, "range": "0.12 eV, of values near zero (0.07 eV without RPBE)", "signs": "differ, but only by RPBE's"}, "rates": {"about": "By transition-state theory, at kT/h over the highest in free energy of the top and the two sides, with no tunnelling, diffusion or count of equivalent paths. Where two fragments meet, a constant is per site, and is to be multiplied by both coverages. The adsorbate's atoms vibrate harmonically on a rigid slab, with imaginary modes and those under 50 cm⁻¹ raised to that, which understates the entropy of what is loosely bound.", "°C": [200, 300, 400], "forward": {"rev-vdW-DF2_zero_point_change_to_the_top_eV": -0.03, "rev-vdW-DF2_prefactor_over_the_top_at_300_°C_per_s": "1.3e+13", "log10_rate_constant_per_s": {"rev-vdW-DF2": [-1.1, 1.4, 3.2], "r²SCAN+rVV10": [-1.8, 0.9, 2.7], "optB88-vdW": [-1.0, 1.5, 3.2], "RPBE": [-0.1, 2.3, 3.9], "range": [1.7, 1.4, 1.2], "range_without_RPBE": [0.8, 0.6, 0.5]}}, "backward": {"rev-vdW-DF2_zero_point_change_to_the_top_eV": -0.02, "rev-vdW-DF2_prefactor_over_the_top_at_300_°C_per_s": "1.4e+13", "log10_rate_constant_per_s": {"rev-vdW-DF2": [-1.0, 1.5, 3.3], "r²SCAN+rVV10": [-2.4, 0.3, 2.3], "optB88-vdW": [-1.2, 1.4, 3.2], "RPBE": [0.6, 2.8, 4.4], "range": [3.0, 2.5, 2.1], "range_without_RPBE": [1.4, 1.2, 1.0]}}}, "in_rev-vdW-DF2": {"apart": {"BO*": "B to 2 Ni and 3 Si; O to 1 Si", "B*": "B to 3 Ni and 3 Si", "O*": "O to 2 Si"}, "along_the_path": {"before": {"eV_against_the_top_on_the_structures_mesh": -1.37, "parting_B1–O2_Å": 1.42, "bonded": "B to 2 Ni and 3 Si; O to 1 Si"}, "top": {"eV_against_the_top_on_the_structures_mesh": 0.0, "parting_B1–O2_Å": 2.79, "bonded": "B to 3 Ni and 3 Si; O to 1 Si"}, "after": {"eV_against_the_top_on_the_structures_mesh": 0.0, "parting_B1–O2_Å": 3.08, "bonded": "B to 3 Ni and 2 Si; O to 1 Si"}}, "at_the_top": {"bonds_to_the_slab_Å": {"B1–Si(s)": [2.01, 2.09, 2.54], "B1–Ni(s)": [2.05, 2.14, 2.16], "O2–Si(s)": [1.57]}, "bader_charge_e": -2.16, "bader_charges_e": {"B1": -0.81, "O2": -1.35}, "work_function_eV": {"clean": 4.92, "with_it": 5.48}, "d_band_centre_of_the_bonded_atoms_when_clean_eV": -2.14, "largest_move_of_a_slab_atom_Å": 0.4, "wavenumbers_cm-1": "36i 128 228 439 650 840", "structure_Å": "B1 0.00 0.00 -0.41; O2 1.78 -0.59 1.65; Ni(s) 1.04 -1.49 -1.58; Ni(s) 1.48 1.06 -1.35; Si(s) -0.50 2.02 -0.67; Si(s) -0.85 -1.78 -0.05; Ni(s) -2.12 0.27 -0.27; Si(s) 2.39 -0.56 0.21"}}, "run_times": ["a search for a fragment's poses with the learned potential PET-MAD (92 atoms): 219 s on 16 vCPUs (Intel Xeon).", "a search for a step's saddles with the learned potential PET-MAD (92 atoms): 807 s on 16 vCPUs (AMD EPYC).", "rev-vdW-DF2 search for a saddle and its ends in our DFT code, with the learned potential PET-MAD choosing the steps (92 atoms): 302 s on 16 vCPUs (AMD EPYC).", "rev-vdW-DF2 relaxation of a slab in our DFT code (90 atoms): 40 s on 16 vCPUs (AMD EPYC).", "rev-vdW-DF2 single point on a slab in our DFT code, with a search for lower electronic states, 3 runs (90 to 92 atoms): 17 to 255 s each on 16 vCPUs (AMD EPYC).", "r²SCAN+rVV10 single point on a slab in our DFT code, with a search for lower electronic states, 2 runs (90 to 92 atoms): 106 to 383 s each on 16 vCPUs (AMD EPYC, Intel Xeon).", "optB88-vdW single point on a slab in our DFT code, with a search for lower electronic states, 2 runs (90 to 92 atoms): 37 to 110 s each on 16 vCPUs (AMD EPYC, Intel Xeon).", "RPBE single point on a slab in our DFT code, with a search for lower electronic states, 2 runs (90 to 92 atoms): 27 to 42 s each on 16 vCPUs (AMD EPYC).", "searches for saddles and their ends with a learned potential, and not DFT (92 atoms): 13 s on one shared H100.", "rev-vdW-DF2 force constants of an adsorbate by finite differences in our DFT code (92 atoms): 177 s on 16 vCPUs (AMD EPYC)."]}